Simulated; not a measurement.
{"formula": "SrCa2US6", "space_group": "R3", "property": "spin–orbit splittings at the band edges", "method": {"name": "r²SCAN with spin–orbit coupling", "program": "dft", "known_error": "In our tests on 11 semiconductors with no atom heavier than tellurium, r²SCAN's split-off energies were typically 5% under the measured ones (in Carrier and Wei, arXiv:cond-mat/0403409), while its gaps are usually too narrow, and its spin splittings have had only one test against measurement (Sakano et al., arXiv:1205.3005)."}, "notes": ["The bands, and so the gap, were made self-consistent with spin–orbit coupling, with no atom moved.", "Coordinates of k are in the reciprocal axes of the conventional cell.", "The remaining notes are on the crystal's structure and ground state.", "The gap in r²SCAN+rVV10 is typically 20 to 30% too narrow, by our tests.", "With spin–orbit coupling a gap in r²SCAN+rVV10 is usually too narrow, so it needn't be nearer the real one than the gap without."], "values": {"r²SCAN_gap_without_the_coupling_eV": 1.32, "r²SCAN_gap_with_the_coupling_eV": 1.12, "valence_top_at": "near k = (0.28, 0.39, 0.31)", "conduction_bottom_at": "near k = (0.06, 0, 1.06)", "valence_spin_splitting_meV": 44, "conduction_spin_splitting_meV": 12, "conduction_spin_splitting_coefficient_α_eV_Å": "under 0.05"}, "structure": {"cell": {"a": 7.01, "c": 18.607}, "sites": [["Sr", "3a", 0, 0, 0], ["Ca", "3a", 0, 0, 0.2025], ["Ca", "3a", 0, 0, 0.7172], ["U", "3a", 0, 0, 0.5164], ["S", "9b", 0.0411, 0.3428, 0.1091], ["S", "9b", 0.0617, 0.686, 0.2703]], "relaxed_in": "r²SCAN+rVV10", "starting_structure": "a calculated one from the Alexandria database"}, "ground_state": {"method": "r²SCAN+rVV10", "program": "dft", "energy_above_hull_meV_per_atom": 115, "magnetic_order": "none"}, "notes_on_the_results": {"notes": ["Without the coupling, the conduction edge at the zone-boundary point k = (0, 0.5, 1) has three levels within 440 meV. With it, the second pair of levels there lies 493 meV higher than the first, and the third 620 meV higher. The closest fit to one threefold level has a split-off energy of 378 meV. That doesn't count as a value, since they may be unrelated f levels of U.", "Without the coupling, the valence edge isn't a threefold level that lies clear of the other bands, so it gets no split-off energy.", "Spins at the valence edge: the band's two branches lie 44 meV apart. The edge is a valley away from the k-points at which time reversal makes them meet, so it has no linear coefficient. Of such points the band comes nearest to the edge at the zone-boundary point k = (0.5, 0, 0.5), 91 meV lower, near which its branches part by 2αk, with α of 0.20 eV Å roughly along [3 −1 1] and next to nothing across it.", "Spins at the conduction edge: the band's two branches lie 12 meV apart. The edge lies 0.161 Å⁻¹ from the zone-boundary point k = (0, 0, 1.5), where time reversal makes them meet, and 3.4 meV lower than the band there. Near that point they have no splitting that is linear in k, or one with a coefficient under 0.05 eV Å. The fit gives about 0.045, which is too small to be resolved here."]}, "run_times": {"this_property": ["r²SCAN single point, 2 runs (10 atoms): 15 s (50 k-points) and 29 s (162 k-points) on 4 vCPUs (Intel Xeon).", "r²SCAN single point with band energies, 3 runs (10 atoms, 50 k-points): from 19 s (bands at 42 k-points) to 33 s (bands at 30 k-points) on 4 vCPUs (Intel Xeon), summing to 80 s.", "r²SCAN+SOC single point with band energies (10 atoms, 50 k-points, with a search for the band edges over many further k-points): 45 s on 16 vCPUs (Intel Xeon).", "Together these used 20 vCPU-minutes."]}}